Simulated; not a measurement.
{"material": "amorphous Al₀.₆Si₀.₄O₁.₇ on monolayer WS₂", "family": "amorphous insulators on monolayer channels", "design": {"channel": "WS2", "host": "Al", "guest": "Si", "share": 0.4, "nitrogen": 0}, "what": "one periodic stack of amorphous Al₀.₆Si₀.₄O₁.₇ and monolayer WS₂, with two interfaces", "formula": "Al30W12H8O89S24Si20", "method": "A stack is periodic, with one perfect trigonal prismatic sheet of 12 formula units between the two faces of a film of the insulator. The film was melted and quenched alone by the learned potential PET-MAD, with every mass set to 25 u, and four hydrogens on each face, which extra anions balance (two H₂O in an oxide). Restraints kept it within 21 Å, the anions apart, and each hydrogen on an anion near its face. That potential, with D3's dispersion, laid the sheet on the film and set the stack's height. Then r²SCAN+rVV10 relaxed its atoms for up to about eight steps at Γ, and r²SCAN at one other k-point lined up the sheet and the film's middle by the potentials at their atoms. The insulator's edges are medians over 6 cells of the glass alone, which PET-MAD quenched and r²SCAN relaxed. They are from PBE0 with 1/ε∞ of exact exchange, in one snapshot of PET-MAD's zero-point and 300 K vibrations. The sheet is cut from the 2H crystal, as r²SCAN+rVV10 relaxes that. Its edges are the free sheet's in HSE06, each moved as spin–orbit coupling moves r²SCAN's. The code is our DFT code, but for the crystal, the spin–orbit shifts and the glass's ε∞, which are VASP's.", "check_against_measurements": {"summary": "This method failed its check, against 20 barriers for holes by photoemission on MoS₂ and WS₂ of one or more layers. A change of insulator was 1.31 eV off (root mean square), where 0.5 was allowed and predicting no change gives 1.28. The values were 1.0 eV off, and the worst, one each of TiO₂ and ZnO, 2.5 eV. Three changes of channel on silica were 0.95 eV off, against 0.57. Six conduction edges by internal photoemission were from 0.4 eV too low to 1.4 eV too high. These figures are from before hydrogen was tethered to the anions in the melt. The channel's gap, which the barrier for electrons subtracts, is unchecked, as are the density, the permittivity and the bonds.", "properties": {}}, "caveats": ["The barriers rest on the dipoles of the film's faces, which the potential and the assumed amount of hydrogen set, and the standard errors leave that out. The potential feels no long-range field, and nothing keeps a film unpolarised. So a stack's barriers are for the film's middle, between faces whose own can differ by 2 eV. An insulator that is grown on a sheet may meet it quite differently, and its screening of the sheet's gap isn't included.", "A stack has a gap if r²SCAN gives it over 0.3 eV at its one k-point. The others are averaged in, and the mean is unsound if they are the majority.", "By our own rule, a cell is partly crystallised if its cations' strongest Bragg peak is over half a perfect crystal's. Glassy ones have 0.15 to 0.4 of it, and some lie between.", "The hybrid's gaps of these glasses can miss those of real films by about 2 eV either way. Silica's is 9.9 eV against a measured 8.9 (Afanas'ev and Stesmans, 2000).", "The quick quench leaves defects in some films, such as molecules of water, or silicon with under four anions."], "against_photoemission": "This very pair wasn't compared. In the check's Al₂O₃ on monolayer WS₂, the barrier for holes is 0.32 eV above one group's measured value. This design may miss by another amount.", "this_stack": {"electron_barrier_ev": 2.034, "hole_barrier_ev": 4.017, "r2scan_gap_at_one_k_point_ev": 2.452}, "mean_of_all_stacks": {"electron_barrier_ev": 2.012, "hole_barrier_ev": 4.038, "percent_with_a_gap": 100.0}, "partly_crystallised": false, "strongest_bragg_peak_of_the_cations": 0.203, "closest_pair_across_without_hydrogen": {"atoms": "S–Al", "angstrom": 2.47}, "hydrogens_on_no_anion": 0, "quench_ps": 14.4, "structure_from_learned_potential": {"lattice_angstrom": [[10.97, 0.0, 0.0], [-5.485, 9.5, 0.0], [0.0, 0.0, 26.224]], "sites_fractional": [["W", 0.1665, 0.639, 0.0573], ["S", 0.8341, 0.3071, 0.999], ["S", 0.8345, 0.3077, 0.1177], ["W", 0.3329, 0.9728, 0.0579], ["S", 0.9996, 0.6403, 0.9983], ["S", 0.0016, 0.6409, 0.1174], ["W", 0.1672, 0.14, 0.0581], ["S", 0.8341, 0.8075, 0.9985], ["S", 0.8343, 0.808, 0.1178], ["W", 0.3341, 0.4734, 0.0576], ["S", 0.0013, 0.141, 0.9984], ["S", 0.0012, 0.1416, 0.1174], ["W", 0.5019, 0.8066, 0.0572], ["S", 0.1671, 0.4726, 0.9981], ["S", 0.168, 0.474, 0.1173], ["W", 0.5008, 0.3072, 0.0582], ["S", 0.1669, 0.9739, 0.9985], ["S", 0.1679, 0.9742, 0.1174], ["W", 0.6675, 0.6406, 0.0581], ["S", 0.3344, 0.3058, 0.9985], ["S", 0.3336, 0.307, 0.1175], ["W", 0.8341, 0.9741, 0.0581], ["S", 0.5011, 0.6393, 0.9979], ["S", 0.5, 0.6401, 0.1173], ["W", 0.6676, 0.1401, 0.0584], ["S", 0.334, 0.807, 0.9977], ["S", 0.334, 0.8046, 0.1156], ["W", 0.834, 0.474, 0.0582], ["S", 0.5004, 0.1391, 0.9996], ["S", 0.4998, 0.1398, 0.1175], ["W", 0.0008, 0.8076, 0.0582], ["S", 0.6673, 0.4734, 0.9986], ["S", 0.6672, 0.4739, 0.1178], ["W", 0.0012, 0.3075, 0.0581], ["S", 0.6684, 0.9752, 0.9982], ["S", 0.6666, 0.9735, 0.1176], ["Al", 0.171, 0.8858, 0.4594], ["Al", 0.7467, 0.4131, 0.6727], ["Si", 0.4652, 0.8164, 0.8412], ["O", 0.9214, 0.6752, 0.4019], ["O", 0.2039, 0.2039, 0.3131], ["Si", 0.3414, 0.3718, 0.7423], ["O", 0.8761, 0.2146, 0.5531], ["O", 0.1791, 0.2971, 0.7549], ["O", 0.1288, 0.01, 0.576], ["Al", 0.0438, 0.7653, 0.351], ["Al", 0.445, 0.926, 0.5636], ["O", 0.1096, 0.6958, 0.5703], ["O", 0.1091, 0.1941, 0.5215], ["O", 0.6767, 0.6209, 0.3606], ["Si", 0.2965, 0.8094, 0.6668], ["Si", 0.782, 0.9325, 0.4557], ["O", 0.7577, 0.2777, 0.637], ["O", 0.0919, 0.7807, 0.7428], ["O", 0.4969, 0.3887, 0.3075], ["O", 0.3651, 0.0003, 0.4664], ["O", 0.2416, 0.3265, 0.4433], ["O", 0.2484, 0.9264, 0.6605], ["O", 0.0137, 0.8137, 0.5053], ["O", 0.4767, 0.5525, 0.6032], ["Si", 0.3687, 0.1678, 0.7959], ["Al", 0.0639, 0.3044, 0.5556], ["O", 0.0024, 0.2408, 0.3311], ["O", 0.888, 0.0726, 0.4262], ["Si", 0.0323, 0.6251, 0.713], ["O", 0.3002, 0.2242, 0.8368], ["Al", 0.8642, 0.1111, 0.3638], ["O", 0.7377, 0.7312, 0.7808], ["O", 0.1379, 0.4862, 0.4184], ["O", 0.4276, 0.4967, 0.7866], ["Al", 0.2266, 0.5837, 0.3615], ["O", 0.3988, 0.8086, 0.6199], ["Si", 0.6579, 0.4989, 0.3203], ["O", 0.28, 0.4207, 0.892], ["Si", 0.3889, 0.982, 0.2684], ["Al", 0.2647, 0.8489, 0.7734], ["O", 0.3231, 0.0801, 0.2888], ["O", 0.85, 0.9566, 0.5158], ["O", 0.8677, 0.4255, 0.4434], ["Al", 0.6292, 0.0533, 0.3315], ["O", 0.0359, 0.1609, 0.8413], ["O", 0.7881, 0.7989, 0.4352], ["O", 0.0085, 0.5193, 0.7602], ["Al", 0.5656, 0.6735, 0.7999], ["Si", 0.5733, 0.8849, 0.7224], ["O", 0.6096, 0.0315, 0.6942], ["O", 0.3754, 0.8475, 0.7232], ["O", 0.6393, 0.2564, 0.9016], ["O", 0.3803, 0.2482, 0.5065], ["O", 0.747, 0.5802, 0.2692], ["Si", 0.8672, 0.3767, 0.7792], ["O", 0.1414, 0.6997, 0.4658], ["O", 0.3755, 0.7862, 0.5191], ["O", 0.3948, 0.2659, 0.6066], ["Al", 0.0206, 0.5747, 0.4211], ["Al", 0.7465, 0.3247, 0.3954], ["Al", 0.4495, 0.7658, 0.4568], ["O", 0.6138, 0.2461, 0.4448], ["O", 0.1227, 0.3172, 0.6164], ["O", 0.7825, 0.4159, 0.8208], ["Al", 0.781, 0.0076, 0.5691], ["O", 0.5556, 0.0698, 0.2754], ["O", 0.6826, 0.8316, 0.6017], ["Si", 0.8326, 0.8658, 0.7453], ["O", 0.7614, 0.3171, 0.7285], ["O", 0.2634, 0.0113, 0.7725], ["O", 0.0833, 0.0598, 0.2221], ["O", 0.3838, 0.1905, 0.3941], ["O", 0.5369, 0.8231, 0.7833], ["Si", 0.7605, 0.6506, 0.4139], ["O", 0.3716, 0.4231, 0.6846], ["O", 0.1526, 0.0929, 0.6758], ["Al", 0.0278, 0.983, 0.5231], ["O", 0.1366, 0.3269, 0.2394], ["O", 0.9395, 0.19, 0.7028], ["O", 0.4915, 0.0288, 0.3799], ["Si", 0.1467, 0.318, 0.3011], ["O", 0.9001, 0.257, 0.7954], ["Al", 0.5076, 0.0859, 0.8852], ["Al", 0.2454, 0.06, 0.6234], ["O", 0.3294, 0.9444, 0.2107], ["O", 0.5691, 0.4406, 0.8587], ["Si", 0.4675, 0.427, 0.6373], ["O", 0.8966, 0.8351, 0.6927], ["O", 0.7223, 0.9669, 0.3345], ["O", 0.3214, 0.842, 0.3038], ["O", 0.164, 0.653, 0.6765], ["Al", 0.3946, 0.4058, 0.852], ["O", 0.4935, 0.6904, 0.8591], ["Si", 0.9639, 0.6923, 0.5521], ["O", 0.5511, 0.9584, 0.8729], ["Al", 0.0456, 0.1715, 0.6544], ["O", 0.5265, 0.7399, 0.6914], ["O", 0.8904, 0.7446, 0.5927], ["O", 0.332, 0.0206, 0.8969], ["O", 0.6291, 0.0347, 0.5674], ["O", 0.3913, 0.5892, 0.466], ["O", 0.6833, 0.528, 0.4552], ["O", 0.3095, 0.791, 0.8273], ["O", 0.9897, 0.995, 0.7648], ["O", 0.0332, 0.8693, 0.3062], ["O", 0.9101, 0.0312, 0.6173], ["O", 0.0896, 0.6262, 0.3557], ["Al", 0.3324, 0.8702, 0.3688], ["O", 0.7465, 0.9431, 0.7326], ["Al", 0.7361, 0.4257, 0.4877], ["Al", 0.1009, 0.9529, 0.722], ["O", 0.4133, 0.2719, 0.7473], ["O", 0.8585, 0.5317, 0.5347], ["Si", 0.2345, 0.4645, 0.4601], ["O", 0.3632, 0.7415, 0.395], ["O", 0.2505, 0.4752, 0.322], ["O", 0.1878, 0.8819, 0.3913], ["O", 0.6122, 0.4403, 0.6562], ["O", 0.7616, 0.1972, 0.3658], ["Si", 0.4519, 0.2179, 0.5545], ["O", 0.6232, 0.2916, 0.5442], ["Al", 0.1915, 0.6531, 0.5233], ["Si", 0.2274, 0.2055, 0.4809], ["O", 0.1436, 0.0405, 0.4653], ["O", 0.8949, 0.5734, 0.6804], ["Al", 0.0022, 0.1849, 0.7703], ["Al", 0.372, 0.2318, 0.3308], ["Al", 0.8447, 0.8453, 0.6281], ["O", 0.7277, 0.4176, 0.3478], ["O", 0.5155, 0.1848, 0.8206], ["Si", 0.6368, 0.3418, 0.8523], ["Al", 0.7286, 0.2236, 0.5734], ["O", 0.6218, 0.897, 0.4625], ["Al", 0.5149, 0.7176, 0.6259], ["Al", 0.7743, 0.1813, 0.6921], ["O", 0.3957, 0.0573, 0.5751], ["Si", 0.4606, 0.1208, 0.4247], ["O", 0.1559, 0.4677, 0.5167], ["Al", 0.1367, 0.0318, 0.2809], ["H", 0.003, 0.9806, 0.2072], ["H", 0.1046, 0.2353, 0.2235], ["H", 0.3236, 0.8619, 0.1953], ["H", 0.7495, 0.5188, 0.2437], ["H", 0.2744, 0.9214, 0.9028], ["H", 0.0473, 0.2396, 0.8616], ["H", 0.1283, 0.1655, 0.8439], ["H", 0.3059, 0.5146, 0.9022]]}, "structure_after_r2scan": {"lattice_angstrom": [[10.97, 0.0, 0.0], [-5.485, 9.5, 0.0], [0.0, 0.0, 26.224]], "sites_fractional": [["W", 0.1584, 0.5886, 0.0547], ["S", 0.8271, 0.2569, 0.9942], ["S", 0.8259, 0.2555, 0.1144], ["W", 0.3242, 0.9208, 0.0541], ["S", 0.9919, 0.5886, 0.9946], ["S", 0.9919, 0.5889, 0.1145], ["W", 0.1598, 0.0899, 0.0539], ["S", 0.8254, 0.7552, 0.9946], ["S", 0.8261, 0.7564, 0.1146], ["W", 0.3256, 0.4224, 0.0543], ["S", 0.9925, 0.0897, 0.9942], ["S", 0.9927, 0.0896, 0.1134], ["W", 0.493, 0.756, 0.0544], ["S", 0.1585, 0.4228, 0.9949], ["S", 0.1591, 0.4223, 0.1144], ["W", 0.4927, 0.2576, 0.0537], ["S", 0.1572, 0.9212, 0.9946], ["S", 0.1588, 0.923, 0.1139], ["W", 0.6592, 0.5896, 0.0549], ["S", 0.3259, 0.2569, 0.9938], ["S", 0.3261, 0.2557, 0.1141], ["W", 0.8259, 0.9223, 0.0542], ["S", 0.4929, 0.5893, 0.9946], ["S", 0.4918, 0.589, 0.1144], ["W", 0.6618, 0.0891, 0.054], ["S", 0.3251, 0.7541, 0.9944], ["S", 0.3257, 0.7556, 0.114], ["W", 0.8253, 0.4221, 0.0545], ["S", 0.493, 0.0871, 0.9953], ["S", 0.4936, 0.09, 0.1128], ["W", 0.9917, 0.7554, 0.0545], ["S", 0.6603, 0.4253, 0.9948], ["S", 0.6583, 0.422, 0.1144], ["W", 0.9924, 0.2564, 0.0544], ["S", 0.66, 0.9214, 0.9943], ["S", 0.6598, 0.9227, 0.1143], ["Al", 0.1736, 0.8988, 0.4606], ["Al", 0.7495, 0.4274, 0.6732], ["Si", 0.4613, 0.8243, 0.8435], ["O", 0.924, 0.6876, 0.4025], ["O", 0.2095, 0.2145, 0.3134], ["Si", 0.3414, 0.3854, 0.7407], ["O", 0.8788, 0.2273, 0.5548], ["O", 0.1785, 0.3144, 0.752], ["O", 0.1375, 0.0252, 0.5757], ["Al", 0.0477, 0.7775, 0.3518], ["Al", 0.4483, 0.9392, 0.5656], ["O", 0.1108, 0.7073, 0.5718], ["O", 0.1104, 0.2065, 0.5227], ["O", 0.6776, 0.6327, 0.3621], ["Si", 0.299, 0.8217, 0.6686], ["Si", 0.7844, 0.9449, 0.4578], ["O", 0.7583, 0.291, 0.6376], ["O", 0.0931, 0.7928, 0.7436], ["O", 0.5015, 0.4017, 0.3067], ["O", 0.3678, 0.0141, 0.4675], ["O", 0.2446, 0.3395, 0.4446], ["O", 0.2495, 0.9367, 0.661], ["O", 0.0169, 0.8266, 0.5063], ["O", 0.4825, 0.5698, 0.603], ["Si", 0.3725, 0.1822, 0.793], ["Al", 0.0664, 0.3179, 0.5569], ["O", 0.0091, 0.2521, 0.3346], ["O", 0.8905, 0.087, 0.4293], ["Si", 0.0345, 0.6368, 0.7146], ["O", 0.3016, 0.2394, 0.8326], ["Al", 0.8686, 0.1239, 0.3665], ["O", 0.7376, 0.7448, 0.7808], ["O", 0.1403, 0.4984, 0.4199], ["O", 0.4314, 0.5086, 0.7852], ["Al", 0.23, 0.5948, 0.363], ["O", 0.4019, 0.8217, 0.6217], ["Si", 0.6612, 0.5123, 0.3214], ["O", 0.2746, 0.4268, 0.8887], ["Si", 0.3942, 0.9902, 0.2686], ["Al", 0.2652, 0.8626, 0.7752], ["O", 0.3291, 0.0912, 0.287], ["O", 0.8515, 0.9672, 0.5178], ["O", 0.8707, 0.4391, 0.4446], ["Al", 0.6341, 0.0641, 0.3335], ["O", 0.0435, 0.1794, 0.8403], ["O", 0.7928, 0.8134, 0.4361], ["O", 0.007, 0.531, 0.7621], ["Al", 0.5644, 0.6875, 0.7981], ["Si", 0.5726, 0.9005, 0.7244], ["O", 0.6107, 0.0469, 0.6955], ["O", 0.3791, 0.8638, 0.7249], ["O", 0.6309, 0.2553, 0.9011], ["O", 0.3821, 0.2605, 0.5074], ["O", 0.7549, 0.5979, 0.2719], ["Si", 0.8654, 0.3877, 0.7806], ["O", 0.1433, 0.7121, 0.4674], ["O", 0.3777, 0.7998, 0.5208], ["O", 0.3998, 0.2821, 0.607], ["Al", 0.0239, 0.5876, 0.4224], ["Al", 0.7501, 0.3372, 0.3965], ["Al", 0.4517, 0.7786, 0.4587], ["O", 0.6167, 0.2588, 0.4458], ["O", 0.127, 0.3322, 0.6173], ["O", 0.7826, 0.4229, 0.8237], ["Al", 0.7845, 0.0215, 0.571], ["O", 0.5605, 0.0788, 0.2773], ["O", 0.686, 0.8476, 0.6052], ["Si", 0.8336, 0.88, 0.7458], ["O", 0.7628, 0.3322, 0.729], ["O", 0.2623, 0.0237, 0.7716], ["O", 0.0869, 0.0706, 0.2227], ["O", 0.3895, 0.2024, 0.3931], ["O", 0.5435, 0.8459, 0.7862], ["Si", 0.7636, 0.6642, 0.4151], ["O", 0.3754, 0.4422, 0.6836], ["O", 0.1538, 0.1045, 0.6762], ["Al", 0.0302, 0.9954, 0.5246], ["O", 0.1368, 0.3387, 0.2422], ["O", 0.9399, 0.2028, 0.7026], ["O", 0.4958, 0.0395, 0.3816], ["Si", 0.1513, 0.3285, 0.3034], ["O", 0.8979, 0.2663, 0.7949], ["Al", 0.4988, 0.0808, 0.9014], ["Al", 0.2478, 0.0714, 0.6247], ["O", 0.3384, 0.944, 0.2108], ["O", 0.5667, 0.4439, 0.8597], ["Si", 0.4721, 0.4435, 0.6371], ["O", 0.8987, 0.8482, 0.6937], ["O", 0.7279, 0.9787, 0.3375], ["O", 0.3248, 0.853, 0.3056], ["O", 0.1689, 0.6645, 0.6793], ["Al", 0.3974, 0.4184, 0.851], ["O", 0.4896, 0.6956, 0.8576], ["Si", 0.9664, 0.7056, 0.5533], ["O", 0.5386, 0.9558, 0.8808], ["Al", 0.0497, 0.1867, 0.6554], ["O", 0.5251, 0.7524, 0.6943], ["O", 0.8936, 0.76, 0.5933], ["O", 0.3288, 0.0384, 0.8886], ["O", 0.6322, 0.0477, 0.5686], ["O", 0.3937, 0.6021, 0.4677], ["O", 0.6864, 0.5427, 0.4568], ["O", 0.3065, 0.7956, 0.8271], ["O", 0.9904, 0.0096, 0.7651], ["O", 0.0399, 0.8811, 0.3064], ["O", 0.917, 0.0456, 0.6175], ["O", 0.0935, 0.6385, 0.3571], ["Al", 0.3357, 0.8819, 0.3703], ["O", 0.7469, 0.9562, 0.7323], ["Al", 0.7388, 0.4397, 0.4887], ["Al", 0.1033, 0.9668, 0.7235], ["O", 0.4076, 0.2808, 0.7427], ["O", 0.8601, 0.5447, 0.536], ["Si", 0.237, 0.4769, 0.4616], ["O", 0.3655, 0.753, 0.3968], ["O", 0.2559, 0.4859, 0.3244], ["O", 0.1911, 0.8936, 0.3926], ["O", 0.6173, 0.4584, 0.6565], ["O", 0.7666, 0.2108, 0.3668], ["Si", 0.454, 0.2307, 0.5554], ["O", 0.6252, 0.3042, 0.5446], ["Al", 0.1941, 0.6661, 0.5249], ["Si", 0.2287, 0.2178, 0.4822], ["O", 0.1456, 0.0533, 0.4661], ["O", 0.9, 0.5865, 0.6803], ["Al", 0.0045, 0.1999, 0.7704], ["Al", 0.3784, 0.2428, 0.3296], ["Al", 0.8487, 0.8602, 0.6294], ["O", 0.7283, 0.4294, 0.3496], ["O", 0.5208, 0.2021, 0.8138], ["Si", 0.6292, 0.3401, 0.8513], ["Al", 0.7309, 0.2368, 0.5741], ["O", 0.624, 0.9088, 0.4646], ["Al", 0.5178, 0.7314, 0.6286], ["Al", 0.7759, 0.196, 0.6931], ["O", 0.4003, 0.0714, 0.5769], ["Si", 0.4642, 0.1334, 0.4254], ["O", 0.1581, 0.4807, 0.5179], ["Al", 0.1425, 0.0432, 0.2808], ["H", 0.0021, 0.9931, 0.2094], ["H", 0.107, 0.2486, 0.2255], ["H", 0.323, 0.8539, 0.1994], ["H", 0.7478, 0.5417, 0.2428], ["H", 0.2486, 0.968, 0.9069], ["H", 0.0581, 0.2582, 0.8614], ["H", 0.136, 0.1828, 0.8419], ["H", 0.2958, 0.519, 0.8993]]}, "definitions": "The barrier for holes is the channel's valence edge less the insulator's, and that for electrons is the insulator's conduction edge less the channel's. By our own rule, the glass's valence edge passes over one filled level for every 20 anions, which in oxides usually puts it 0.2 to 0.7 eV under the highest, and with nitrogen can put it further. Its conduction edge passes over up to as many empty levels that are spread over fewer than ten atoms.", "run_times": ["r²SCAN and HSE06 on the channel in our DFT code, 2 runs (3 to 12 atoms): 22 to 28 s each on 16 vCPUs (AMD EPYC, Intel Xeon).", "melt, quench and vibrations of the glass with PET-MAD, 6 runs (116 atoms): 2,317 to 2,415 s each on 4 vCPUs (AMD EPYC).", "r²SCAN relaxation of the glass in our DFT code, 6 runs (116 atoms): 118 to 211 s each on 16 vCPUs (AMD EPYC, Intel Xeon).", "levels of the glass in our DFT code, once with HSE06 and twice with dielectric-dependent PBE0, 6 runs (116 atoms): 167 to 314 s each on 16 vCPUs (AMD EPYC, Intel Xeon).", "melt and quench of the film with PET-MAD, 16 runs (147 atoms): 955 to 2,383 s each on 4 vCPUs (AMD EPYC, Intel Xeon).", "relaxation of the sheet on the film with PET-MAD and D3, 16 runs (183 atoms): 334 to 704 s each on 4 vCPUs (AMD EPYC, Intel Xeon).", "r²SCAN+rVV10 relaxation of the stack in our DFT code, 16 runs (183 atoms): 50 to 267 s each on 16 vCPUs (AMD EPYC, Intel Xeon)."]}